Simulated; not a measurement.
{"formula": "Mn6O5F7", "space_group": "P1", "property": "effective masses", "method": {"name": "r²SCAN+U without spin–orbit coupling or phonons, as the bare bands' conductivity masses, averaged over each edge's carriers at 300 K", "program": "The DFT code and BoltzTraP2 26.3.1"}, "notes": ["A carrier's mass is the harmonic mean over directions.", "The distance to the next band is the least at one k-point, among the states within 0.1 eV of the edge.", "The moments are held in their order, which a real crystal may have lost at 300 K. Another order, even of nearly the same energy, can halve or double a heavy mass.", "Values are capped at 50 mₑ. A heavier mass is only rough, and the interpolation's noise can make it far too light.", "These masses can depend strongly on the U, and with the same U two codes differed by a quarter in one of our tests. Real carriers in such a crystal may hop as small polarons, which are left out.", "The remaining notes are on the crystal's structure and ground state.", "In our tests on five chlorides and bromides, the gap in r²SCAN with a U was up to 1.5 eV too narrow. We have tested no fluoride, whose gap may be several eV too narrow.", "r²SCAN+U can choose the wrong magnetic order, or give one to a crystal that really has none."], "caution": "Some of these results are doubtful; see the notes after them.", "structure": {"cell": {"a": 4.731, "b": 5.68, "c": 7.786, "alpha": 85.39, "beta": 86.11, "gamma": 84.27}, "sites": [["Mn", "1a", 0, 0, 0], ["Mn", "1a", 0.0113, 0.6765, 0.3167], ["Mn", "1a", 0.021, 0.334, 0.6511], ["Mn", "1a", 0.5267, 0.1532, 0.3304], ["Mn", "1a", 0.5338, 0.837, 0.642], ["Mn", "1a", 0.6029, 0.511, 0.991], ["O", "1a", 0.3208, 0.1243, 0.5536], ["O", "1a", 0.7309, 0.1979, 0.1144], ["O", "1a", 0.7309, 0.8737, 0.4256], ["O", "1a", 0.7344, 0.5527, 0.7397], ["O", "1a", 0.8576, 0.7206, 0.1015], ["F", "1a", 0.1825, 0.2823, 0.8885], ["F", "1a", 0.2155, 0.6228, 0.532], ["F", "1a", 0.2585, 0.9502, 0.2143], ["F", "1a", 0.3162, 0.8069, 0.8725], ["F", "1a", 0.3204, 0.4557, 0.2272], ["F", "1a", 0.8085, 0.0518, 0.76], ["F", "1a", 0.8294, 0.3674, 0.4293]], "relaxed_in": "r²SCAN+U (U = 1.7 eV on Mn)", "starting_structure": "a calculated one from the Materials Project"}, "values": {"electron_mass_mₑ": 3.8, "electron_masses_by_direction_mₑ": {"along [1−10]": 1.4, "at 10° from [110]": 18, "normal to the ab plane": "over 50"}, "electron_density_of_states_mass_mₑ": 5.2, "effective_density_of_conduction_states_at_300_K_per_cm3": 3e+20, "distance_to_the_next_conduction_band_of_its_spin_eV": 0.33, "hole_mass_mₑ": 3.6, "hole_masses_by_direction_mₑ": {"at 6° from [110]": 1.4, "at 5° from [1−10]": 7.1, "normal to the ab plane": "over 50"}, "hole_density_of_states_mass_mₑ": 3.9, "effective_density_of_valence_states_at_300_K_per_cm3": 1.9e+20, "distance_to_the_next_valence_band_of_its_spin_eV": 0.22}, "ground_state": {"method": "r²SCAN+U", "program": "dft", "energy_above_hull_meV_per_atom": 45, "magnetic_order": "antiferromagnetic"}, "notes_on_the_results": {"notes": ["Electrons: 1.36 mₑ along [1−10], 18.4 at 10° from [110] and 13000 normal to the ab plane, with a harmonic mean of 3.81. Their density-of-states mass, with all bands and valleys, is 5.19 mₑ. At the edge's own wavevector, the next band of its spin lies 0.46 eV higher. Among the states within 0.1 eV of the edge, that vertical distance falls to about 0.33 eV.", "Holes: 1.42 mₑ at 6° from [110], 7.14 at 5° from [1−10] and 39000 normal to the ab plane, with a harmonic mean of 3.56. Their density-of-states mass, with all bands and valleys, is 3.92 mₑ. At the edge's own wavevector, the next band of its spin lies 0.46 eV lower. Among the states within 0.1 eV of the edge, that vertical distance falls to about 0.22 eV.", "HSE06 puts a band edge in another valley, so the masses may differ from these.", "The gap of these bands, 0.78 eV, is well under HSE06's, 2.01, but HSE06 can overstate the gaps of such compounds, so either may be the nearer.", "The magnetic cell is twice as large as the crystal's primitive cell. That folds the bands, so the next band can be the same one, brought from another wavevector.", "The remaining notes are on the crystal's structure and ground state.", "Another structure of this formula, one from the Materials Project in space group C2, lies 7 meV per atom below the crystal."], "on_the_method": {"known_error": "We have no test on magnets or on bands as narrow as its electrons' and holes', whose masses depend strongly on the functional and the U, and whose real carriers often hop as small polarons."}}, "run_times": {"this_property": ["r²SCAN+U single point with band energies, 4 runs (36 atoms, 96 k-points, spin-polarised): from 3.5 min (bands at 71 k-points) to 12 min (bands at 320 k-points) on 16 vCPUs (Intel Xeon), summing to 29 min.", "BoltzTraP2, band interpolation and Boltzmann transport (36 atoms, 10 bands, 334 irreducible k-points): 4 s on 4 vCPUs (AMD EPYC).", "Together these used 7.7 vCPU-hours."]}}